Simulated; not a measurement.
{"film": "amorphous In–Ga oxide (In:Ga = 1:5)", "defect": "an oxygen vacancy", "series": "Oxygen vacancies in amorphous In–Ga oxide (In:Ga = 1:5), from site to site", "method": "Plane-wave PAW DFT in our DFT code, at the one k-point (¼, ¼, ¼) and at the film's own fixed lattice. r²SCAN found the structures, with the middle of a smooth cutoff at 330 eV in the searches and then at 540 eV. HSE06, DD-PBE0 and HISS are single points at those structures, at 510 eV. DD-PBE0 has 1/ε∞ = 0.298 of exact exchange, by the film's calculated ε∞, and HISS is a double range-separated hybrid. An even number of electrons was relaxed without spin, and then tested for a lower magnetic state in r²SCAN, but in the hybrids only at saddles with a narrow gap. \"HSE06, relaxed\" is no single point, but has each structure converged again in HSE06. At each charge DFT relaxed starting structures about the site, and for a full shell that stayed there a learned potential proposed more. The lowest form at the site was taken, which needn't be the lowest in the cell. Where hops were searched, it then settled, step by step, into any lower minimum that it reaches with its electrons kept, either over less than 0.2 eV or, if that minimum is no hop away, by a way no higher than its lowest hop. Values are for the settled form unless they say otherwise. A vacancy lies at that O site of the perfect film which is left over when all O are matched to those by the least movement, so it can move while trapped electrons stay on some of the same metals. An ionised one often settles at another site, and its main level then includes that move. Annealing, which wasn't done, would let an ionised one find lower sites and the glass close up further about it, and so raise its levels. A formation energy has the Fermi level at the conduction edge, counts O from ½O₂ and H from ½H₂ at rest, and has Kumagai and Oba's correction for a charge's images. A level (q/q′) is the Fermi level at which those charges tie. Levels are counted from the same method's conduction edge in the perfect cell, with its atoms at rest, so a negative one is in the gap and a positive one in the band. That edge is at Γ, from a 2×2×2 mesh. Electrons that spread over more than a quarter of the atoms are the band's, and give no value. Atoms' shares and charges, lengths and harmonic wavenumbers are r²SCAN's. A free energy adds the ideal gas and three modes for each atom that comes or goes, and no other change in the film's vibrations or edges. To see whether the glass itself had relaxed, each full shell's form was undone, with any missing O put back in the best of up to 25 holes. A form one hop away wasn't, and may include such a gain. It's the end of one of the lowest few hops, and others may end lower. In, Ga and Zn count as bonded to O within 2.65, 2.35 and 2.5 Å, and to H within 2.45, 2.2 and 2.25. A bond to O is broken or made if it passes that by 0.15 Å on both sides. Coordinates are in Å from the O, the vacant site, the H or the middle of two H.", "film's_making": "The film is modelled by 8 cubic, periodic and stoichiometric cells of 180 atoms, with no surface and no hydrogen of their own. A learned potential cooled each from a melt, at 10 K/ps from 1,900 to 700 K, at no pressure. r²SCAN relaxed the cells to zero pressure, though a cube keeps a shear stress of about 1 GPa, and aged them: it put a vacancy (neutral, and +2) or a proton at each O, or a hydride beside each metal atom, relaxed, undid that and relaxed again, and kept any form that was over 0.04 eV lower with no O–O or metal–metal bond. A wider search can still find lower ones. A sputtered or ALD film isn't made so, and its structure may differ.", "known_errors": "At 34 sites r²SCAN's search was repeated with twice the effort and another seed. Of their 60 forms, 49 kept their energy within 0.05 eV. Seven came out lower, by up to 0.4 eV (about 30% of r²SCAN's gap), and four higher, by up to 0.75. Forms in five compositions were relaxed again in cells eight times as large, in r²SCAN at the lower cutoff and with no new search. Some bare vacancies then gave their electrons to the band, and fell by 0.4 to 1.5 eV (30% of r²SCAN's gap or more), so the small cell can hold forms that a film wouldn't. They were all three neutral ones whose filled level lay within 0.3 eV of the conduction edge, three of 13 from there to 0.7, and seven of nine at +1 within 0.6, but none of 13 deeper forms. With electrons kept at the defect, 39 levels moved by 0.05 eV (root mean square; 4% of that gap), and 81 formation energies by 0.06, but 20 others, in which more than five atoms move over 0.5 Å, by 0.18 (15%). At the same structures, 16 r²SCAN levels differed in VASP by 0.04 eV, and 40 formation energies by 0.07 (root mean squares; 3 and 5% of the gap). From each method's conduction edge, 29 levels lay on average 0.57 eV higher in r²SCAN than in the RPA with G₀W₀'s edge, and 0.40 higher in HSE06 (19 and 14% of G₀W₀'s gap). DD-PBE0's and HISS's differed from the RPA's by 2 and 5% of it (root mean squares), though their gaps are 17% wider. Where the ionised vacancy barely stays at its site, how far it settles depends on the search. ", "lab_check": "We found no measured thermodynamic level or formation energy of this defect in an amorphous film, so those and their trends with composition are unchecked. In crystalline ZnO, each method makes the vacancy deep, with no stable +1 charge, as is observed. Its filled level's depth there was 32% (1.0 eV) less than its absorption peak's energy in HSE06, which misses our bar of 0.8 eV, and 9 to 11% less in DD-PBE0 and HISS. With no bar set, 53 neutral vacancies' filled levels in amorphous InGaZnO₄ were compared with the mean optical depths of states in two sorts of transistor, which were put down to vacancies only by comparison with DFT. On average HSE06's were 17 and 31% too shallow, DD-PBE0's 36 and 13% too deep, and HISS's within 15%. HSE06's gap of amorphous InGaZnO₄ is 21% under measured ones, and DD-PBE0's and HISS's are 8 to 9% over.", "cell": {"atoms": "In12 Ga60 O108", "side_Å": 12.97, "film's_density_g/cm³": 5.5}, "site": "cell 1, site 81 (InGa3), an O that was chosen at random, apart from its cell's others", "that_O_in_the_perfect_film": {"its_metals_(and_how_many_O_each_has)": "Ga at 1.91 Å (4 O), Ga at 2.06 Å (5 O), Ga at 2.07 Å (5 O), In at 2.33 Å (6 O)", "Bader_charge_e": -1.33, "electron's_potential_energy_over_the_mean_at_O_eV": -0.27, "atoms_within_3.5_Å_xyz": "O 0.00 0.00 0.00; Ga -1.52 -1.14 0.08; Ga 0.45 1.36 1.49; Ga 0.37 1.29 -1.58; In 1.61 -1.55 -0.66; O 0.69 2.48 -0.08; O 1.94 0.30 -1.77; O -0.44 -2.62 -0.24; O -1.30 1.90 1.68; O -0.83 0.41 -2.79; O 0.73 0.19 2.90; O -2.18 -1.00 1.83; O -2.65 -0.76 -1.35; O 1.94 -2.52 1.14"}, "cell's_gap_eV": {"r²SCAN": 2.09, "HSE06": 3.2, "DD-PBE0": 4.38, "HISS": 4.18, "HSE06, relaxed": 3.23}, "calculated_static_permittivity_in_the_correction": 11.8, "charges": [{"charge": "+2", "starting_structures": "27", "film's_change": {"furthest_move": "O by 1.46 Å", "move_over_0.5_Å": "7 O, 2 Ga and 1 In", "bonds_broken": "4 In–O and 2 Ga–O", "bonds_made": "2 In–O and 3 Ga–O"}, "atoms_within_3.5_Å_xyz": "O 0.59 -0.31 1.54; In 1.53 -1.32 -0.19; Ga 0.46 1.53 1.51; O 1.70 0.28 -1.63; Ga 0.33 1.53 -1.81; O -0.38 -2.40 -0.34; O 0.70 2.40 -0.14; O -1.33 1.88 1.49; Ga -2.15 -1.82 0.05; O -0.86 0.50 -2.84; O -2.32 -1.12 1.76; O -2.66 -0.79 -1.48; Ga -0.29 -1.07 3.07", "formation_energy_eV": {"r²SCAN": 3.86, "HSE06": 4.09, "DD-PBE0": 5.17, "HISS": 5.21, "HSE06, relaxed": 4.12}, "of_which_the_images'_correction_in_r²SCAN_eV": 0.48, "a_lower_form_one_hop_away": {"hop": "the vacancy moves", "barrier_in_r²SCAN_eV": 1.59, "formation_energy_eV": {"r²SCAN": 2.7, "HSE06": 2.95, "DD-PBE0": 3.99, "HISS": 3.96, "HSE06, relaxed": 3.02}}}, {"charge": "+1", "starting_structures": "5, of which 4 gave electrons to the conduction band", "trapped_electrons": {"of_the_highest_filled_level": "Ga with 3 O has 31% (and gains 0.45 e), Ga with 4 O has 7% (and gains 0.10 e)", "closest_of_those_metals": "Ga–Ga at 3.53 Å, against 3.50 in the perfect film"}, "film's_change": {"furthest_move": "O by 0.91 Å", "move_over_0.5_Å": "1 O", "bonds_broken": "1 In–O"}, "trapped_electrons'_Kohn–Sham_level_eV": {"r²SCAN": -0.7, "HSE06": -1.18, "DD-PBE0": -2.18, "HISS": -1.69, "HSE06, relaxed": -1.29}, "formation_energy_eV": {"r²SCAN": 4.88, "HSE06": 4.89, "DD-PBE0": 5.46, "HISS": 5.6, "HSE06, relaxed": 4.91}, "of_which_the_images'_correction_in_r²SCAN_eV": 0.13}, {"charge": "0", "starting_structures": "34, of which 5 gave electrons to the conduction band", "trapped_electrons": {"of_the_highest_filled_level": "Ga with 3 O has 26% (and gains 0.79 e), In with 5 O has 14% (and gains 0.37 e)", "closest_of_those_metals": "Ga–In at 2.81 Å, against 3.79 in the perfect film"}, "film's_change": {"furthest_move": "Ga by 1.06 Å", "move_over_0.5_Å": "2 Ga and 1 O", "bonds_broken": "1 In–O and 2 Ga–O", "bonds_made": "1 Ga–O"}, "atoms_within_3.5_Å_xyz": "Ga 0.39 0.63 1.05; In 1.53 -1.42 -0.52; O -1.31 1.39 1.28; Ga 0.48 1.47 -1.81; O 0.67 2.31 -0.12; O -0.58 -2.63 -0.16; O 1.95 0.38 -1.85; O -0.81 0.43 -2.72; Ga -2.27 -1.91 0.11; O 0.75 0.19 2.87; O -2.69 -0.84 -1.44; O -2.44 -1.20 1.80; In -1.44 3.16 0.22", "trapped_electrons'_Kohn–Sham_level_eV": {"r²SCAN": -1.17, "HSE06": -1.82, "DD-PBE0": -2.85, "HISS": -2.4, "HSE06, relaxed": -1.86}, "formation_energy_eV": {"r²SCAN": 4.0, "HSE06": 3.76, "DD-PBE0": 3.84, "HISS": 4.08, "HSE06, relaxed": 3.76}, "a_lower_form_one_hop_away": {"hop": "the vacancy moves", "barrier_in_r²SCAN_eV": 1.23, "formation_energy_eV": {"r²SCAN": 3.73, "HSE06": 3.46, "DD-PBE0": 3.53, "HISS": 3.8, "HSE06, relaxed": 3.45}}}], "level_(+2/0)_from_the_conduction_edge_eV": {"r²SCAN": 0.07, "HSE06": -0.16, "DD-PBE0": -0.67, "HISS": -0.56, "HSE06, relaxed": -0.18}, "that_level_with_the_lower_forms_one_hop_away_eV": {"r²SCAN": 0.52, "HSE06": 0.26, "DD-PBE0": -0.23, "HISS": -0.08, "HSE06, relaxed": 0.22}, "stable_charge_at_the_conduction_edge,_before_any_hop": {"r²SCAN": "+2", "HSE06": "0", "DD-PBE0": "0", "HISS": "0", "HSE06, relaxed": "0"}, "those_methods_agree_on_it": false, "levels_with_every_charge_at_the_chosen_site_eV": {"(+2/+1)": {"r²SCAN": 1.02, "HSE06": 0.79, "DD-PBE0": 0.28, "HISS": 0.39, "HSE06, relaxed": 0.79}, "(+1/0)": {"r²SCAN": -0.87, "HSE06": -1.12, "DD-PBE0": -1.62, "HISS": -1.51, "HSE06, relaxed": -1.15}}, "correlation_energy_U_there,_the_second_electron's_level_less_the_first's_eV": {"r²SCAN": -1.89, "HSE06": -1.92, "DD-PBE0": -1.9, "HISS": -1.9, "HSE06, relaxed": -1.93}, "notes": ["At charge +2, the film doesn't go back once the defect is undone, but in r²SCAN stays 0.33 eV over where it began.", "In HSE06 and relaxed HSE06, the other charge is the stable one after that hop."], "note_on_the_runs": "A run of rough relaxations has up to four, with the time of all and the steps of the longest.", "run_times": ["rough r²SCAN relaxations of a search, in our DFT code, 42 runs (179 to 180 atoms): 129 to 1,745 s each on 4 vCPUs (AMD EPYC, Intel Xeon).", "relaxations with a learned potential, and not DFT, 2 runs (179 atoms): 7 to 8 s each on one shared H100.", "r²SCAN relaxation and single point, in our DFT code, 5 runs (179 to 180 atoms): 278 to 671 s each on 8 vCPUs (AMD EPYC, Intel Xeon).", "single points in HSE06, DD-PBE0, HISS, with the search for lower states, in our DFT code, 3 runs (179 atoms): 44 to 98 s each on one H100.", "HSE06 relaxation and single point, in our DFT code, 3 runs (179 atoms): 24 to 49 s each on one H100.", "the molecule O₂ in each method, in our DFT code (2 atoms): 52 s on one H200.", "r²SCAN force constants by finite differences, in our DFT code (180 atoms): 388 s on 8 vCPUs (Intel Xeon).", "rough r²SCAN relaxations of a search, in our DFT code (180 atoms): 7 s on one H200.", "r²SCAN relaxation and single point, in our DFT code (180 atoms): 11 s on one H200.", "single points in HSE06, DD-PBE0, HISS, with the search for lower states, in our DFT code (180 atoms): 41 s on one H200.", "HSE06 relaxation and single point, in our DFT code (180 atoms): 24 s on one H200.", "single points in r²SCAN, HSE06, DD-PBE0, HISS, with the search for lower states, in our DFT code (180 atoms): 135 s on one H200.", "single points in HSE06, with the search for lower states, in our DFT code (180 atoms): 35 s on one H200."]}